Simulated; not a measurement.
{"molecule": "SiMe(vinyl)", "what": "The cross section and rate for the ionisation of methyl(vinyl)silicon by electrons, with its polarisability, in the gas", "formula": "C3H6Si", "ligands": {"Me": "methyl", "vinyl": "vinyl"}, "about": "Each species is calculated as one molecule in vacuum, in its lowest form found. Molecules are chosen to fill series, and some have never been made.", "series": ["The ions of MMe(vinyl), in the gas", "The ions of Si(vinyl)X, in the gas", "The ions of SiMeX, in the gas", "The ions of SiMeₙ(vinyl), in the gas", "The ions of SiMe₂₋ₙ(vinyl)ₙ, in the gas"], "method": {"structure": "The lowest form found of the neutral, a singlet, from starts that the learned potential OrbMol-v2 proposed. It was relaxed in ωB97X-D3(BJ), in PySCF.", "cross_section": "The binary-encounter-Bethe (BEB) model of Kim and Rudd (Phys. Rev. A 50, 3954), a formula with no fitted constant, on the binding and kinetic energies of Hartree–Fock orbitals from PySCF 2.15.1. Those are in def2-TZVP. The level with the largest share (96%) of the orbital that ωB97X-D3(BJ)'s ion lacks is moved to ωB97M-V's vertical ionisation energy, as is any that lies above that, and the others keep Hartree–Fock's energies, which are often too deep. The rates depend strongly on those levels, so they're rougher than the peak. It's the total over all the ions that a collision gives, but leaves out excitation followed by autoionisation. Orbitals of like energies are listed together. Atoms beyond Ne have that basis uncontracted, and SBKJC core potentials, after Huo and Kim (Chem. Phys. Lett. 319, 576). Ionisation from those cores is left out.", "on_G₀W₀'s_levels": "The same sum, on ωB97X-D3(BJ)'s orbitals in that basis, with their binding energies from PySCF's G₀W₀ (density-fitted, by analytic continuation), and with no level moved. Each estimates a band of the photoelectron spectrum, without spin–orbit coupling, though beyond about 20 eV a real band often breaks up into satellites. Levels that DFT puts deeper than 40 eV only keep DFT's energies, and are marked so. A level's make-up is Löwdin's, in the free atoms' orbitals.", "dipole_and_polarisability": "ωB97M-V without its VV10 term, in PySCF, with all electrons in x2c-TZVPPall and diffuse functions. The polarisability is the electronic part alone, from the dipole in small static fields."}, "checks_against_measurements": ["On 13 measured peak cross sections of main-group molecules (etchants, CO2 and halides of Si, Ga, Ge and Sn), BEB on Hartree–Fock's levels is off by a mean of 1.54 Å² (20.6%), and it misses the limits that were set beforehand (20% in values, 50% in their differences, and 85% of those with the right sign). Its mean signed error is -9.8%, and its largest is 3.71 Å². Its differences between related molecules are 38% off, and 10 of the 11 that are clearly not zero have the right sign. On those 13, BEB on G₀W₀'s levels is off by 22.7%, and misses the limits too. On 7 more (alcohols, oxides of nitrogen and C2H2), which are too few to judge, the two are off by 12.5% and 20.6%, or 16.1% and 19.5% with a rough value for SiMe4.", "The rates, and the cross sections away from the peak, aren't checked.", "On 240 measured photoelectron bands up to 20 eV, of 50 small closed-shell molecules with no metal (matched in order), G₀W₀ is off by a mean of 0.24 eV (1.6%) and at most 1.0 eV, which passes the limit of 3% that was set beforehand. On 58 measured first bands of closed shells, many with heavy atoms, G₀W₀ is off by a mean of 0.15 eV (1.3%) and at most 0.5 eV, which passes the limit of 3% that was set beforehand. Radicals' aren't checked.", "On 16 measured polarisabilities (of hydrides, halides, three metallocenes and OsO4), ωB97M-V is off by a mean of 0.31 Å³ (3.6%), which passes the limit of 6% that was set beforehand, as do its trends. It had no case like this one, so this counts as unchecked."], "vertical_ionisation_energy_eV": {"ωB97M-V": 8.17, "PBE0-D3(BJ)": 8.0, "r²SCAN-D4": 7.91, "B2GP-PLYP-D3(BJ)": 8.08, "CCSD(T)": 8.28}, "Hartree–Fock_orbitals_[binding_eV,kinetic_eV,electrons]": [[8.3, 16.4, 2, "moved to the ionisation energy"], [10.6, 24.5, 2], [11.7, 30.2, 2], [14.6, 28.8, 2], [15.0, 24.0, 4], [16.5, 29.6, 2], [17.9, 22.3, 2], [21.4, 33.0, 2], [25.6, 31.4, 2], [28.3, 39.7, 2], [305.4, 435.9, 6]], "BEB_cross_section_Å²": {"10 eV": 0.58, "12 eV": 1.38, "15 eV": 2.75, "20 eV": 5.36, "30 eV": 8.88, "50 eV": 11.4, "70 eV": 11.6, "100 eV": 11.0, "200 eV": 8.38, "500 eV": 4.76, "1000 eV": 2.85}, "its_peak": {"eV": 64, "Å²": 11.7}, "BEB_rate_coefficient_for_Maxwellian_electrons_m³_per_s": {"kT = 2 eV": {"value": 7.1e-16, "with_the_methods'_highest_and_lowest_ionisation_energies": [6.7e-16, 8.2e-16]}, "kT = 3 eV": {"value": 4.2e-15, "with_the_methods'_highest_and_lowest_ionisation_energies": [4.1e-15, 4.7e-15]}, "kT = 5 eV": {"value": 2.2e-14, "with_the_methods'_highest_and_lowest_ionisation_energies": [2.1e-14, 2.3e-14]}, "kT = 10 eV": {"value": 9.5e-14, "with_the_methods'_highest_and_lowest_ionisation_energies": [9.3e-14, 9.8e-14]}}, "on_G₀W₀'s_levels": {"G₀W₀_levels_[binding_eV,kinetic_eV,electrons,make-up]": [[8.4, 17.8, 2, "50% Si 3p, 27% Si 3s"], [10.7, 26.4, 2, "93% C 2p"], [11.0, 30.8, 2, "63% C 2p"], [13.7, 30.1, 2, "56% C 2p, 37% H 1s"], [14.2, 24.4, 4, "57% C 2p, 33% H 1s"], [15.2, 29.3, 2, "65% C 2p"], [16.5, 22.0, 2, "64% C 2p"], [19.2, 33.6, 2, "34% C 2s, 29% C 2p"], [22.5, 32.0, 2, "50% C 2s, 35% H 1s"], [24.4, 40.1, 2, "65% C 2s"], [279.4, 435.4, 6, "99% C 1s", "DFT's"]], "BEB_cross_section_Å²": {"10 eV": 0.469, "12 eV": 1.29, "15 eV": 2.81, "20 eV": 5.73, "30 eV": 9.59, "50 eV": 12.2, "70 eV": 12.5, "100 eV": 11.8, "200 eV": 8.94, "500 eV": 5.07, "1000 eV": 3.03}, "its_peak": {"eV": 64, "Å²": 12.5}, "BEB_rate_coefficient_for_Maxwellian_electrons_m³_per_s": {"kT = 2 eV": 6.5e-16, "kT = 3 eV": 4.1e-15, "kT = 5 eV": 2.2e-14, "kT = 10 eV": 1e-13}, "agreement": "Its first level, at 8.37 eV, is 2% above ωB97M-V's vertical ionisation energy. Its peak is 7% above that on Hartree–Fock's levels, and its rate at kT = 3 eV is 2% below theirs."}, "in_ωB97M-V": {"dipole_moment_D": 1.3, "mean_polarisability_Å³": 11.0}, "atoms_in_ωB97X-D3(BJ)_Å": "Si 0.000 0.000 0.000; C -1.762 0.503 -0.491; H -2.069 1.472 -0.095; H -1.852 0.524 -1.585; H -2.469 -0.259 -0.139; C 1.206 -2.360 -0.789; C 0.076 -1.651 -0.889; H 2.048 -1.984 -0.210; H 1.347 -3.326 -1.268; H -0.741 -2.068 -1.480", "run_times": ["ωB97X-D3(BJ) relaxations of a neutral species, with its vibrations, and its single points in four functionals and with spin–orbit coupling, and its ions at that structure, its Hartree–Fock orbitals and its dipole in small fields, in PySCF (10 atoms): 382 s on 4 vCPUs (AMD EPYC).", "ωB97X-D3(BJ) single points of a neutral and its cation, with the neutral's Hartree–Fock orbitals and G0W0 levels, in PySCF (10 atoms): 39 s on 4 vCPUs (AMD EPYC)."]}